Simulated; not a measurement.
{"formula": "Ta", "space_group": "Im-3m", "property": "the elastic constants, and the bulk, shear and Young's moduli", "method": {"name": "small strains, starting from the crystal as relaxed in PBE", "program": "our DFT code", "run_in": "PBE", "as_run": ["Our DFT code strained the relaxed crystal, in PBE."], "in_general": "The cell is strained slightly along each independent direction, its atoms are relaxed, and the elastic constants are read from the stresses, in the ground state's own method and magnetic order. The moduli are Hill's means for a dense polycrystal at 0 K. They say how a perfect crystal gives at first, and nothing of when it yields or breaks. Our DFT code, VASP or ABINIT gives the forces and stresses, and our own scripts fit the constants to them. Outside our DFT code they also relax the atoms, and they correct VASP's stress for its cutoff."}, "notes": ["Our DFT code strained the relaxed crystal, in PBE."], "structure": {"cell": {"a": 3.319}, "sites": [["Ta", "2a", 0, 0, 0]], "relaxed_in": "PBE", "starting_structure": "a measured one from the Crystallography Open Database"}, "values": {"bulk_modulus_in_GPa": 196, "shear_modulus_in_GPa": 65, "Young's_modulus_in_GPa": 175}, "notes_on_the_results": {"notes": ["Elastic constants in GPa (atoms relaxed under strains of about 2%): C₁₁ = 265, C₁₂ = 162, C₄₄ = 75.5.", "A polycrystal, by Hill's mean: bulk modulus 196 GPa, shear modulus 64.9 GPa, Young's modulus 175 GPa, Poisson's ratio 0.35."]}, "run_times": {"this_calculation": ["Our DFT code, PBE relaxation in a fixed cell for the elastic constants, 2 runs (1 atom, 28×28×28 k-mesh, 1 step): 5 to 6 s each on 4 vCPUs (AMD EPYC)."]}}